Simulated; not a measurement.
{"formula": "MgHg2Se3", "space_group": "Imm2", "property": "Raman spectrum", "method": {"name": "harmonic modes at Γ, from force constants by displacements in r²SCAN+rVV10, and Born charges and Raman tensors by perturbation theory in r²SCAN, with Placzek's formula for a powder's areas at 532 nm and 300 K, off resonance", "program": "The DFT code, with our own scripts for the modes, their symmetries and their areas", "known_error": "In our tests on 40 insulators, half of 110 measured Raman lines were met within 1.4%, and nine in ten within 7%."}, "notes": ["Strongest means of largest area. Widths aren't calculated, and a narrow line may stand taller.", "Only a few kinds of bond are examined in naming a mode's motion, so it may also stretch others.", "Stability away from Γ wasn't calculated.", "The values leave out spin–orbit coupling."], "caution": "Some of these results are doubtful; see the notes after them.", "values": {"lines_allowed_by_symmetry": 15, "strongest_line_cm-1": null, "strongest_line_percent_of_area": null, "strongest_line_efficiency_1e-9_per_cm_per_sr": null, "total_efficiency_1e-9_per_cm_per_sr": null, "lines": [{"frequency_cm-1": 20, "symmetry": "A2", "area_percent_of_strongest": null, "kinetic_energy_and_motion": "Hg 85%"}, {"frequency_cm-1": 37, "symmetry": "A1", "area_percent_of_strongest": null, "kinetic_energy_and_motion": "Hg 80%, Se 17%"}, {"frequency_cm-1": 41, "symmetry": "B1", "area_percent_of_strongest": null, "kinetic_energy_and_motion": "Se 60%, Hg 20%, Mg 20%"}, {"frequency_cm-1": 45, "symmetry": "B2", "area_percent_of_strongest": null, "kinetic_energy_and_motion": "Hg 71%, Se 23%"}, {"frequency_cm-1": 109, "symmetry": "B2", "area_percent_of_strongest": null, "kinetic_energy_and_motion": "Hg 53%, Se 41%; stretches Hg–Se"}, {"frequency_cm-1": 114, "symmetry": "A1", "area_percent_of_strongest": null, "kinetic_energy_and_motion": "Se 50%, Hg 45%; stretches Hg–Se"}, {"frequency_cm-1": 139, "symmetry": "B1", "area_percent_of_strongest": null, "kinetic_energy_and_motion": "Se 80%, Hg 19%; stretches Hg–Se"}, {"frequency_cm-1": 158, "symmetry": "B2", "area_percent_of_strongest": null, "kinetic_energy_and_motion": "Se 89%; stretches Hg–Se"}, {"frequency_cm-1": 159, "symmetry": "A2", "area_percent_of_strongest": null, "kinetic_energy_and_motion": "Se 85%; stretches Hg–Se"}, {"frequency_cm-1": 163, "symmetry": "A1", "area_percent_of_strongest": null, "kinetic_energy_and_motion": "Se 95%"}, {"frequency_cm-1": 168, "symmetry": "B2", "area_percent_of_strongest": null, "kinetic_energy_and_motion": "Se 90%; stretches Hg–Se"}, {"frequency_cm-1": 171, "symmetry": "A1", "area_percent_of_strongest": null, "kinetic_energy_and_motion": "Se 86%; stretches Hg–Se"}, {"frequency_cm-1": 276, "symmetry": "B2", "area_percent_of_strongest": null, "kinetic_energy_and_motion": "Mg 80%, Se 20%; stretches Mg–Se"}, {"frequency_cm-1": 280, "symmetry": "A1", "area_percent_of_strongest": null, "kinetic_energy_and_motion": "Mg 83%, Se 16%; stretches Mg–Se"}, {"frequency_cm-1": 288, "symmetry": "B1", "area_percent_of_strongest": null, "kinetic_energy_and_motion": "Mg 76%, Se 24%; stretches Mg–Se"}], "optical_modes_by_where_symmetry_allows_them": {"Raman": "2A2", "Raman and infrared": "5A1 + 3B1 + 5B2"}, "mean_electronic_permittivity": 8.19}, "structure": {"cell": {"a": 4.314, "b": 12.865, "c": 6.041}, "sites": [["Mg", "2a", 0, 0, 0], ["Hg", "4d", 0, 0.3343, 0.0058], ["Se", "2b", 0, 0.5, 0.2712], ["Se", "4d", 0, 0.1619, 0.2479]], "relaxed_in": "r²SCAN+rVV10", "starting_structure": "a calculated one from the Alexandria database"}, "ground_state": {"method": "r²SCAN+rVV10", "program": "dft", "energy_above_hull_meV_per_atom": 36, "magnetic_order": "none"}, "notes_on_the_results": {"notes": ["In r²SCAN+rVV10 the least direct gap is only 0.49 eV, under our limit of 0.7 eV, below which a response of third order depends strongly on the gap, and may not be converged. So the lines' areas are unsettled, and nothing that rests on them counts as a value.", "Its lines under 50 cm⁻¹ aren't counted among the strongest, in the shares or in the efficiencies. They lie close to the laser's own line, and their areas go nearly as the inverse square of an unsure frequency. As calculated, and in percent of the strongest line above 50 cm⁻¹, those areas are 17 at 20, 458 at 37, 806 at 41 and 393 at 45 cm⁻¹.", "By the unsettled areas, the line of largest area above 50 cm⁻¹, at 109 cm⁻¹ and of symmetry B2, has an efficiency of 898 × 10⁻⁹ per cm and steradian, and 34% of the area of all the transverse lines above 50 cm⁻¹. Together, they have 2626 × 10⁻⁹ per cm and steradian.", "The line at 114 cm⁻¹ is 93% as strong as the strongest, so a small error could make them change places.", "In the vibration at 109 cm⁻¹, with the largest move of an atom taken as 0.1 Å, the first-order changes of length include −0.12 to +0.12 Å for Hg–Se (2.66 to 2.67 Å long).", "With a least direct gap of only 0.49 eV in r²SCAN+rVV10, the Raman strengths are rough, and in our test a gap of 1.2 eV gave ZnO the wrong strongest line. They grow fast as a gap narrows, so any error in the gap shows in them, and a laser of 2.33 eV that is near the real gap, or above it, gives other strengths, by resonance.", "Polar modes are given at their transverse frequencies, with only the Raman area that is scattered within about 15 cm⁻¹ of those. Their longitudinal and oblique waves scatter at other frequencies, up to 300 cm⁻¹, and are left out of the lines, the total and the shares.", "The remaining notes are on the crystal's structure and ground state.", "In r²SCAN+rVV10, a gap as narrow as this crystal's is often half the real one, or less."]}, "run_times": {"this_property": ["r²SCAN+rVV10 finite-difference Γ-point phonons with their ground state (6 atoms, 240 k-points): 81 s on 16 vCPUs (Intel Xeon).", "r²SCAN DFPT permittivity and Born charges with their ground state (6 atoms, 240 k-points, further k-points of its own for the field's response): 74 s on 16 vCPUs (Intel Xeon).", "r²SCAN DFPT Raman tensors and χ⁽²⁾ with their ground state (6 atoms, 72 k-points, 576-point k-mesh for the density and further k-points of its own for the field's response): 9.1 min on 16 vCPUs (AMD EPYC).", "Together these used 3.1 vCPU-hours."]}}